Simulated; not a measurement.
{"formula": "Ta4Fe7Ge6", "space_group": "Im-3m", "property": "relaxed structure and formation energy", "method": {"name": "r²SCAN", "program": "dft", "known_error": "On magnetic metals in our tests, it missed measured formation enthalpies by 0.08 eV per atom and volumes by 2% on average. Its competing phases and elements may have used any of our builds. Put on one zero, their energies agreed within 0.13 meV per atom in nine of ten, but about one magnetic run in fifty ended in another state."}, "notes": ["A learned potential took the relaxation's first steps, and DFT finished it. No distortion of lower symmetry was looked for, except any that an order of spins or orbitals brings, so the crystal may be unstable against one.", "The values with spin–orbit coupling rest on a further run, with no atom moved and the spins started along c. All the others leave it out.", "The hull is built from a list of measured and predicted phases of these elements, in the same method. Most of those were relaxed by a learned potential and then loosely by DFT, which in a few left the potential's cell as it was.", "In our tests the cohesive energies of 22 transition metals missed by 0.4 eV per atom on average, and a compound carries its elements' errors in proportion.", "The states at the Fermi level are averaged over about 0.1 eV.", "A label such as Fe1 counts that element's sites, in the structure's order.", "The formation energy is relative to bcc Ta, ferromagnetic bcc Fe and diamond Ge.", "Our list of phases has no other structure of this formula, so none was compared.", "r²SCAN puts the magnetic metals Cr, Fe and Co too low in energy beside many of their compounds, so one that has been made can seem unstable, most of all where that element is among its competing phases. In our tests, the formation energies of CoSb, Co₂P, Zr₂Co, HfCo₂, FeGe, FeSi and Cr₃Si lay about 0.1 to 0.2 eV per atom above measured ones, but those of Pt's alloys with Cr or Fe (CrPt₃, FePt, FePt₃ and Fe₃Pt) lay about as far below.", "r²SCAN can give a metal moments that are too large, or that the real one lacks, and can choose the wrong order."], "caution": "Some of these results are doubtful; see the notes after them.", "values": {"formation_energy_eV_per_atom": -0.107, "energy_above_hull_meV_per_atom": 105, "cohesive_energy_eV_per_atom": 5.27, "band_gap_eV": 0.0, "states_at_fermi_level_per_eV_per_atom": 0.41, "unenhanced_sommerfeld_coefficient_mJ_per_K2_per_mol_of_atoms": 0.96, "density_g_per_cm3": 10.97, "volume_Å3_per_atom": 13.8, "magnetic_order": "antiferromagnetic", "kind_of_order_is_decided_in_this_method": true, "net_moment_μB_per_formula_unit": 0.0, "formation_energy_with_spin_orbit_eV_per_atom": -0.105, "band_gap_with_spin_orbit_eV": 0.0, "states_at_fermi_level_with_spin_orbit_per_eV_per_atom": 0.43, "dimensions_of_bonding": 3, "is_polar": false, "nearest_neighbours_Å": {"Fe–Ge": 2.4, "Ta–Fe": 2.75}, "neighbours": {"Ta": "6 Fe at 2.75 Å and 6 Ge at 2.78 Å [distorted cuboctahedron]", "Fe1": "6 Ge at 2.40 Å [octahedron]", "Fe2": "4 Ge at 2.45 Å, 4 Ta at 2.75 Å and 4 Fe at 2.75 Å [cuboctahedron]", "Ge": "5 Fe (1 at 2.40 and 4 at 2.45 Å) and 4 Ta at 2.78 Å"}, "shortest_distances_of_other_pairs_Å": {"Ge–Ge": 2.98, "Ta–Ta": 3.89}, "lowest_mixture_of_other_formulas": [{"formula": "TaFeGe", "space_group": "Pnma", "share_of_atoms": 0.706, "formation_energy_eV_per_atom": -0.275, "structure_is_from": "the Materials Project"}, {"formula": "Fe3Ge", "space_group": "Pm-3m", "share_of_atoms": 0.235, "formation_energy_eV_per_atom": -0.075, "structure_is_from": "the Materials Project"}, {"formula": "Ge", "share_of_atoms": 0.059}], "energy_above_that_mixture_meV_per_atom": 105}, "structure": {"cell": {"a": 7.771}, "sites": [["Ta", "8c", 0.25, 0.25, 0.25], ["Fe", "2a", 0, 0, 0], ["Fe", "12d", 0.25, 0, 0.5], ["Ge", "12e", 0.3086, 0, 0]], "relaxed_in": "r²SCAN", "before_relaxation": {"source": "a calculated one from the Alexandria database", "space_group": "Im-3m", "cell": {"a": 7.723}, "sites": [["Ta", "8c", 0.25, 0.25, 0.25], ["Fe", "2a", 0, 0, 0], ["Fe", "12d", 0.25, 0, 0.5], ["Ge", "12e", 0.3116, 0, 0]]}}, "notes_on_the_results": {"notes": ["A non-collinear magnetic order, of which none was calculated, is likely to be lower.", "In its magnetic order, a distortion strains the crystal by up to 0.8% and shifts atoms by up to 0.01 Å, which is averaged out in the structure that is given."]}, "run_times": {"relaxation_and_ground_state": ["The learned potential PET-OMat, first guess at the structure, which DFT may not use (17 atoms): 10 s on 4 vCPUs (AMD EPYC).", "r²SCAN single point (17 atoms, 4×4×4 k-mesh, spin-polarised): 5.8 min on 4 vCPUs (Intel Xeon).", "r²SCAN relaxation, 4 runs (spin-polarised): from 20 s (17 atoms, 6×6×6 k-mesh, 5 steps) to 3.0 min (34 atoms, 5×5×5 k-mesh, 9 steps) on 16 vCPUs, summing to 4.6 min.", "r²SCAN single point, 5 runs (17 atoms, 6×6×6 k-mesh, light settings): from 12 s to 27 s (spin-polarised) on 4 vCPUs (Intel Xeon), summing to 1.8 min.", "r²SCAN single point, 17 runs (spin-polarised): from 9 s (17 atoms, 6×6×6 k-mesh, light settings) to 2.4 min (34 atoms, 256 k-points) on 16 vCPUs, summing to 8.7 min.", "r²SCAN single point with band energies (34 atoms, 256 k-points, bands at 91 k-points, spin-polarised): 2.0 min on 16 vCPUs (AMD EPYC).", "r²SCAN single point with density of states (34 atoms, 54 k-points, 432-point k-mesh for the density of states, spin-polarised): 43 s on 16 vCPUs (AMD EPYC).", "r²SCAN+SOC single point with density of states (34 atoms, 54 k-points, 432-point k-mesh for the density of states): 7.6 min on 16 vCPUs (Intel Xeon).", "Together these used 6.8 vCPU-hours."]}}